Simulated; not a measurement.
{"formula": "PbO2", "space_group": "Pbcn", "property": "point defect", "of": {"defect": "Sn on Pb's site"}, "method": {"name": "r²SCAN supercell at one k-point, searched from several starting structures in PBEsol, corrected for its size, and set against HSE06's band edges", "program": "VASP 6.6.1, with our DFT code for the band edges and the permittivity, and pydefect 0.10.1 for the correction", "known_error": "This sort of defect wasn't checked systematically, but donors' levels deeper than 0.1 eV were 0.4 eV from measured ones on average, and anion vacancies' 0.6 eV; formation energies were 0.5 eV off for Schottky and Frenkel pairs, nearly all in halides, and a like calculation of neutral oxygen vacancies was 0.8 eV off; those tests had no host whose gap r²SCAN closes."}, "notes": ["Charges from +2 to −2 were calculated, in a supercell of 48 atoms whose images lie 9.5 Å apart. There, at one mean-value k-point, away from Γ, VASP relaxed 17 defect structures with PBEsol, and then, with r²SCAN, the best at each charge that the defect held. A relaxation stops, often at its first step in the second functional, once it is predicted to gain under 4 meV more in the first or 8 meV in the second, and that gain is counted. One that runs out of steps may have up to 50 meV left. The size correction (after Kumagai and Oba) uses a static permittivity of 18 to 23 by axis, from our DFT code's perturbation theory with r²SCAN. That functional gives this crystal next to no gap, so the permittivity is a rough one, from a coarse k-mesh that avoids the points of high symmetry, and with the response to a field in HSE06.", "An electron that might trap itself beside it wasn't sought. This Sn has no valence electron left to give once the defect's charge is 0, so at +2 the further holes are on the host's atoms. Only the nearest neighbours are listed, so longer bonds may be left out.", "The values leave out spin–orbit coupling."], "caution": "Some of these results are doubtful; see the notes after them.", "values": {"host_band_gap_eV": 0.2, "stable_charges": null, "transition_levels": null, "formation_energy_with_fermi_level_at_valence_band_top_eV": {"+1": null}, "formation_energy_with_fermi_level_in_mid_gap_eV": null, "growth_for_these_energies": {"chemical_potentials_from_elements_at_0_K_eV": {"Sn": -5.11, "Pb": -2.39}, "in_equilibrium_with": ["solid Pb₃O₄ from the Materials Project", "solid SnO₂ from the Materials Project"]}}, "structure": {"cell": {"a": 5.044, "b": 5.949, "c": 5.479}, "sites": [["Pb", "4c", 0, 0.179, 0.25], ["O", "8d", 0.2325, 0.0958, 0.5722]], "relaxed_in": "r²SCAN", "starting_structure": "a measured one from the Crystallography Open Database"}, "ground_state": {"method": "r²SCAN", "program": "our DFT code", "energy_above_hull_meV_per_atom": 0, "magnetic_order": "none"}, "notes_on_the_results": {"notes": ["Aligned by the mean electrostatic potential, HSE06's valence-band top lies 0.69 eV below r²SCAN's, and its conduction-band bottom 0.46 eV below r²SCAN's, whose bands overlap by 0.03 eV with the supercell's settings. Since its bands meet or nearly do, r²SCAN's edges needn't be the same states as HSE06's, so whatever rests on them is rough. Unless it is said below, a deep level stays put while those edges move, so its depth changes by that edge's shift.", "It isn't known whether the defect can turn negative.", "At a charge of +2, it has 6 O at 1.97 to 2.40 Å, where Pb had 6 O at 2.14 to 2.24 Å, and lies 0.3 Å off the site, and one O atom has moved 1.4 Å off its site, and two O have formed a bond of 1.50 Å.", "By these energies the crystal can't form from O₂ at 1000 K and 1 bar (−1.10 eV for O), so the growth that needs the least of that gas is taken, whether or not it is the best.", "These further numbers aren't settled. By r²SCAN's own states, at +2, +1 and 0, (+1/0) lies 0.06 eV inside the valence band, and (+2/+1) lies 1.33 eV inside the conduction band. A carrier in a wide orbital is counted from its band edge there, and moves with it from r²SCAN to HSE06. The energy of so spread a hole depends on the cell. At its one k-point, the perfect crystal's highest filled level lies 0.08 eV below the valence-band top.", "Whether a charge more negative than +1 is stable isn't known, since that turns on an energy that this method can't give.", "These numbers aren't settled, and are only for information. The charges that came out stable are +1 and 0. With the Fermi level at the valence-band top, the formation energy came out at −1.30 eV or less at a charge of +1 and −1.23 eV or less at 0. A bound isn't a run's energy, but that of the next charge with a weakly bound carrier added. In mid-gap the formation energy came out at −1.23 eV or less.", "With the Fermi level at the valence-band top, the formation energy is −1.27 eV at a charge of +2. By these runs that charge is never stable, and in a larger cell the defect may not keep it.", "Another form of this crystal is 2 meV per atom lower, so this one may be unstable to a distortion that this supercell can't hold.", "The remaining notes are on the crystal's structure and ground state.", "The ground state's bands, in r²SCAN, touch or overlap only slightly, and that functional can close a real gap."]}, "run_times": {"this_property": ["Our DFT code, r²SCAN single point (12 atoms, 54 k-points): 4 s on 4 vCPUs (AMD EPYC 9R45).", "Our DFT code, HSE06 single point with band energies, 3 runs (12 atoms, 108 k-points, bands at 4 k-points): 75 to 94 s each on 16 vCPUs (AMD EPYC), summing to 4.3 min.", "Our DFT code, r²SCAN single point with band energies (12 atoms, 108 k-points, bands at 4 k-points): 5 s on 4 vCPUs (AMD EPYC 9R45).", "Our DFT code, r²SCAN DFPT permittivity and Born charges with their ground state, stopped by an error (12 atoms, 54 k-points): 2.1 min on 16 vCPUs (AMD EPYC).", "Our DFT code, HSE06 DFPT permittivity and Born charges with their ground state (12 atoms, 54 k-points): 6.7 min on 16 vCPUs (Intel Xeon 6975P-C).", "Our DFT code, r²SCAN DFPT Γ-point phonons with their ground state (12 atoms, 54 k-points): 12 min on 16 vCPUs (Intel Xeon).", "pydefect, finite-size charge corrections, 15 runs: 1 to 2 s each on 4 vCPUs (AMD EPYC), summing to 29 s.", "Its runs, timed or not, include those on the perfect crystal, and any on an element, but not those behind its hull of competing phases."]}}